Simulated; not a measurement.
{"formula": "Y2CoSi3", "space_group": "Fmmm", "property": "electric field gradients and quadrupole couplings", "method": {"name": "r²SCAN", "program": "dft", "known_error": "In our tests on 74 crystals, none a known magnet or with a U, 83 quadrupole couplings lay typically 10% from the measured ones, but small ones can be far off, and in four salts with nearly degenerate d orbitals Fe's Mössbauer splittings were mostly 1.6 to 3 times too large."}, "notes": ["The gradients are for atoms at rest. Vzz is the tensor's principal value of largest size. A coupling is the size of eQVzz/h, for the isotope's tabulated quadrupole moment Q (Stone, IAEA, INDC(NDS)-0833, 2021). A site's number counts its element's sites in the structure's order.", "The gradients are those of the magnetic state, whose order, uneven filling of the orbitals or slight distortion can give a site a gradient or an asymmetry that the structure's symmetry forbids. Where it makes a site's atoms differ, the largest is given. An NQR line leaves out the hyperfine field of that order, which would split it.", "The remaining notes are on the crystal's structure and ground state.", "r²SCAN puts the magnetic metals Cr, Fe and Co too low in energy beside many of their compounds, so one that has been made can seem unstable, most of all where that element is among its competing phases."], "caution": "Some of these results are doubtful; see the notes after them.", "values": {"sites": {"Y1": {"Vzz_1e21_V_per_m2": 3.29, "asymmetry": 0.46}, "Y2": {"Vzz_1e21_V_per_m2": 2.21, "asymmetry": 0.91}, "Co": {"Vzz_1e21_V_per_m2": 3.31, "asymmetry": 0.47, "Vzz_axis": "along b", "isotope": "59Co", "quadrupole_coupling_size_MHz": 33.6, "highest_NQR_line_MHz": 7.04}, "Si1": {"Vzz_1e21_V_per_m2": -2.3, "asymmetry": 0.68}, "Si2": {"Vzz_1e21_V_per_m2": -2.3, "asymmetry": 0.87}}}, "structure": {"cell": {"a": 7.948, "b": 8.107, "c": 13.73}, "sites": [["Y", "8f", 0.25, 0.25, 0.25], ["Y", "8h", 0, 0.2492, 0], ["Co", "8i", 0, 0, 0.1658], ["Si", "8i", 0, 0, 0.3272], ["Si", "16n", 0.241, 0, 0.0864]], "relaxed_in": "r²SCAN", "starting_structure": "a calculated one from the Alexandria database"}, "ground_state": {"method": "r²SCAN", "program": "dft", "energy_above_hull_meV_per_atom": 27, "magnetic_order": "antiferromagnetic", "kind_of_order_is_decided_in_this_method": false}, "notes_on_the_results": {"notes": ["By Löwdin's projections, Co's d orbitals hold 8.06 electrons, and dxy + dx²−y² − (dxz + dyz)/2 − dz² is −0.13, with z along the axis of Vzz. These counts move charge from anions to cations, so they compare only between sites with like neighbours, and to about 0.03 electron. A positive imbalance makes Vzz more positive, but uneven p orbitals, which aren't counted, often outweigh it.", "At Y1, Y2, Si1 and Si2, a coarser mesh of k-points may change the gradient by up to a quarter, or by 0.04 × 10²¹ V/m² where it is small.", "Where the asymmetry is near 1, Vzz's sign and axis say little.", "The remaining notes are on the crystal's structure and ground state.", "The magnetic order is undecided, since the lowest states are too close to rank with confidence. Only some starts reach its moments, and DFT often gives such a metal moments that the real one lacks, so this one's may not be real."]}, "run_times": {"this_property": ["r²SCAN single point with electric field gradients, 2 runs (24 atoms, spin-polarised): 63 s (192 k-points) and 81 s (432 k-points) on 16 vCPUs (AMD EPYC).", "r²SCAN single point (24 atoms, 192 k-points, spin-polarised): 65 s on 16 vCPUs (AMD EPYC).", "Together these used 56 vCPU-minutes."]}}